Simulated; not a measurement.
{"formula": "Ag2O", "space_group": "Cmcm", "property": "effective masses", "method": {"name": "r²SCAN without spin–orbit coupling or phonons, as the bare bands' conductivity masses, averaged over each edge's carriers at 300 K", "program": "The DFT code and BoltzTraP2 26.3.1"}, "notes": ["A carrier's mass is the harmonic mean over directions.", "The distance to the next band is the least at one k-point, among the states within 0.1 eV of the edge.", "Coordinates of k are in the reciprocal axes of the conventional cell.", "The remaining notes are on the crystal's structure and ground state.", "r²SCAN puts Cu's and Ag's filled d levels too high, so such a compound's gap is typically 0.8 to 1.5 eV too narrow, and can close."], "caution": "Some of these results are doubtful; see the notes after them.", "structure": {"cell": {"a": 4.432, "b": 5.726, "c": 7.445}, "sites": [["Ag", "4a", 0, 0, 0], ["Ag", "4c", 0, 0.3985, 0.25], ["O", "4c", 0, 0.8259, 0.25]], "relaxed_in": "r²SCAN", "starting_structure": "a calculated one from the Open Quantum Materials Database"}, "values": {"electron_mass_mₑ": 1.0, "electron_masses_by_direction_mₑ": {"along a": 0.59, "along c": 1.1, "along b": 2.6}, "electron_density_of_states_mass_mₑ": 1.7, "effective_density_of_conduction_states_at_300_K_per_cm3": 5.7e+19, "conduction_bottom_at": "near k = (0, 0.13, 0)", "distance_to_the_next_conduction_band_eV": 0.81, "hole_mass_mₑ": 1.0, "hole_masses_by_direction_mₑ": {"along b": 0.62, "along a": 1.1, "along c": 2.5}, "hole_density_of_states_mass_mₑ": 2.2, "effective_density_of_valence_states_at_300_K_per_cm3": 8.1e+19, "valence_top_at": "zone-boundary point k = (0.5, 0.5, 0)", "distance_to_the_next_valence_band_eV": 0.25}, "measured": ["Measured on Ag2O (Pn-3m): electron mass 0.7 m_e."], "ground_state": {"method": "r²SCAN", "program": "dft", "energy_above_hull_meV_per_atom": 29, "magnetic_order": "none"}, "notes_on_the_results": {"notes": ["HSE06 puts the conduction bottom at Γ, so the electrons' masses may differ from these.", "The gap of these bands, 0.27 eV, is well under HSE06's with spin–orbit coupling, 0.84, so their edges may be other states than the real ones, or have other shapes.", "The remaining notes are on the crystal's structure and ground state.", "The crystal lies 29 meV per atom above another structure of this formula, a measured one (COD 1010486) in space group Pn-3m."], "on_the_method": {"known_error": "These bands' gap is far from HSE06's, which our tests don't cover, and a light band's mass can then be off by a factor of two or more."}}, "run_times": {"this_property": ["r²SCAN single point with band energies, 6 runs (6 atoms, 288 k-points): from 7 s (bands at 1 k-point) to 17 s (bands at 320 k-points) on 4 vCPUs (Intel Xeon), summing to 84 s.", "BoltzTraP2, band interpolation and Boltzmann transport (6 atoms, 3 bands, 623 irreducible k-points): 9 s on 4 vCPUs (AMD EPYC).", "Together these used 6.2 vCPU-minutes."]}}